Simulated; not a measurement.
{"formula": "CsCuF4", "space_group": "I4/mcm", "property": "Seebeck coefficient against doping and temperature", "of": {"carriers": "electrons"}, "method": {"name": "Boltzmann equation at a constant relaxation time, on r²SCAN's bands with spin–orbit coupling", "program": "The DFT code and BoltzTraP2 26.3.1", "known_error": "In our only tests with gaps over 1 eV in r²SCAN, on three oxides and TiCoSb, whose gaps reach 2.2 eV, it fell short of all 14 measured coefficients, typically by a third."}, "notes": ["BoltzTraP2 interpolated the bands from 27 k-points that symmetry leaves distinct, and misses further points near the edges by about 2 meV.", "Each mass is that of one parabolic band with as many electrons and the same conductivity or Seebeck coefficient.", "The values without an axis are for grains of all orientations side by side.", "While one sign of carrier conducts, the coefficient depends on how the relaxation time changes with energy, and not on its length. The second set of values has scattering in proportion to the density of states, which in doped crystals missed measurements by more, nearly always falling short, and sometimes had the wrong sign.", "Doping only moves the Fermi level in the static crystal's bands, which is crude at 10²¹ per cm³. Phonon drag and polarons are left out, and whether the crystal can be so doped or so heated isn't calculated.", "The remaining notes are on the crystal's structure and ground state.", "A real form can lie above another if it is made at high pressure or temperature. DFT can also misrank two forms, as r²SCAN puts rutile above anatase, and hcp Co above bcc.", "In our tests on oxides and fluorides of Cu or Ag that is beyond divalent, the gap in r²SCAN was typically 45 to 65% narrower than HSE06's, which may itself be too wide."], "caution": "Some of these results are doubtful; see the notes after them.", "values": {"net_doping_per_cm3": [1e+18, 1e+19, 1e+20, 1e+21], "seebeck_coefficient_microvolt_per_K": {"300 K": [-777, -579, -381, -186], "600 K": [-819, -620, -422, -220], "900 K": [-829, -630, -432, -229]}, "seebeck_coefficient_with_scattering_by_density_of_states_microvolt_per_K": {"300 K": [-721, -523, -325, -134], "600 K": [-792, -594, -395, -197], "900 K": [-815, -617, -418, -218]}, "seebeck_coefficient_by_axis_microvolt_per_K": {"a": {"300 K": [-771, -572, -374, -180], "600 K": [-815, -616, -418, -217], "900 K": [-826, -628, -429, -227]}, "c": {"300 K": [-781, -583, -385, -189], "600 K": [-821, -622, -424, -223], "900 K": [-830, -632, -433, -231]}}, "conductivity_over_relaxation_time_1e18_per_ohm_m_s": {"300 K": [0.0026, 0.026, 0.26, 2.3], "600 K": [0.0013, 0.013, 0.13, 1.2], "900 K": [0.00086, 0.0086, 0.085, 0.8]}, "conductivity_over_relaxation_time_by_axis_1e18_per_ohm_m_s": {"a": {"300 K": [0.0015, 0.015, 0.15, 1.3], "600 K": [0.00074, 0.0074, 0.073, 0.67], "900 K": [0.00048, 0.0048, 0.047, 0.44]}, "c": {"300 K": [0.0048, 0.047, 0.47, 4.2], "600 K": [0.0024, 0.024, 0.24, 2.2], "900 K": [0.0016, 0.016, 0.16, 1.5]}}, "fermi_level_above_the_conduction_band_bottom_eV": {"300 K": [-0.18, -0.12, -0.06, 0.0], "600 K": [-0.42, -0.31, -0.19, -0.06], "900 K": [-0.67, -0.49, -0.31, -0.13]}, "conductivity_mass_in_electron_masses": {"300 K": [11, 11, 11, 13], "600 K": [22, 22, 22, 24], "900 K": [33, 33, 33, 35]}, "seebeck_mass_in_electron_masses": {"300 K": [9.0, 9.0, 9.0, 8.5], "600 K": [6.2, 6.2, 6.2, 5.7], "900 K": [4.5, 4.5, 4.4, 4.1]}, "highest_power_factor_over_relaxation_time_1e10_W_per_m_K2_s": {"300 K": 7.8, "600 K": 5.8, "900 K": 4.2}, "doping_at_that_power_factor_per_cm3": {"300 K": 9e+20, "600 K": 1e+21, "900 K": 1e+21}, "seebeck_coefficient_at_that_power_factor_microvolt_per_K": {"300 K": -192, "600 K": -220, "900 K": -229}, "gap_of_these_bands_eV": 2.05}, "structure": {"cell": {"a": 6.203, "c": 12.261}, "sites": [["Cs", "4a", 0, 0, 0.25], ["Cu", "4d", 0, 0.5, 0], ["F", "16l", 0.1415, 0.6415, 0.1005]], "relaxed_in": "r²SCAN", "starting_structure": "a calculated one from the Materials Project"}, "ground_state": {"method": "r²SCAN", "program": "dft", "energy_above_hull_meV_per_atom": 62, "magnetic_order": "none"}, "notes_on_the_results": {"notes": ["The electrons are so heavy that they may hop rather than move in bands, which the calculation assumes.", "The bands have a gap of 2.05 eV, against a gap of 2.07 eV without spin–orbit coupling.", "Within 0.3 eV of their bottom, the conduction bands have minima at the zone-boundary point k = (0.5, 0.5, 0) (2 valleys) and at the zone-boundary point k = (0, 0, 1) (one valley, 0.06 eV higher). Here k is in the reciprocal axes of the conventional cell. Valleys with a barrier of under 15 meV between them count as one.", "The highest power factor is sought among the dopings of 10¹⁷ to 10²¹ per cm³ that give the coefficient the carriers' own sign, and leave the Fermi level within 0.5 eV of the gap. At 600 and 900 K it is still rising at one of those limits.", "The remaining notes are on the crystal's structure and ground state.", "The crystal lies 62 meV per atom above another structure of this formula, one from our own calculations in space group P4/mmm."]}, "run_times": {"this_property": ["r²SCAN+SOC single point with band energies, 2 runs (12 atoms, 36 k-points): 6 s (bands at 28 k-points) and 19 s (bands at 27 k-points) on 16 vCPUs.", "BoltzTraP2, band interpolation and Boltzmann transport (12 atoms, 18 bands, 27 irreducible k-points): 6 s on 4 vCPUs (Intel Xeon).", "BoltzTraP2, band interpolation and search for valleys (12 atoms, 18 bands, 27 irreducible k-points): 2 s on 4 vCPUs (Intel Xeon).", "Together these used 7.2 vCPU-minutes."]}}